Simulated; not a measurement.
{"step": "HMe-amd* → Me-amd* + H*", "abbreviations": {"HMe-amd": "N,N'-dimethylacetamidine, C4H10N2", "Me-amd": "N,N'-dimethylacetamidinate, C4H9N2"}, "face": "Co(0001)", "about": "Part of a network of reactions for the thermal atomic layer deposition of Co on itself. The slab was cut from the crystal at rev-vdW-DF2's lattice (a = 2.478, c = 4.003 Å), and is 6.0 Å thick, with its lowest 50% of atoms held. It's a magnet in rev-vdW-DF2, with up to 1.7 μB on an atom, and the learned potentials that proposed its structures take no spin. In rev-vdW-DF2's tests of this slab with Cl, CO and an adatom, a finer k-mesh than the energies' moved an energy of adsorption by up to 0.02 eV (1.2%), a wider cell (where the site was the same) by 0.01 eV (0.7%), and more held layers by 0.02 eV (0.9%), where the percentages are of those energies' mean size. r²SCAN+rVV10 makes the clean slab a stronger magnet than rev-vdW-DF2 does (1.80 μB an atom against 1.67), and can stand apart on it: counted from CH₄ and H₂, it puts a C atom 0.67 eV higher, against at most 0.13 on the pure metals without spin.", "method": "Plane-wave PAW DFT in our DFT code. rev-vdW-DF2 made the structures and vibrations, from starts that learned potentials proposed, and r²SCAN+rVV10, optB88-vdW and RPBE are single points on those structures. optB88-vdW is close kin to rev-vdW-DF2, so their agreement shows little, and RPBE has no dispersion, so it binds large fragments too weakly. A star marks what is adsorbed. Each fragment is alone in its cell on a clean face, where a film that grows is crowded and rough. Energies are electronic, with no zero-point energy unless they say so. The slab is Co64, with its lowest 32 atoms held, in a cell of 0.85 nm² by 25 Å, with a dipole correction. Its k-mesh is 2×2 shifted for structures and 3×3 shifted for energies, which are extrapolated from a Gaussian smearing of 0.2 eV. Each energy had a search for lower electronic states. rev-vdW-DF2's also tested for a magnet, and the other methods have spin only where it found one. Wavenumbers are with the slab held still, so by the reduced mass the stretch of a bond to one of its atoms is too low, by up to about half where that atom is much the lighter. Reactants and products are each at their lowest found, and apart, from runs that aren't among those timed here. Free molecules and solids were relaxed in rev-vdW-DF2 too, in cells and meshes of their own, and each method has one cutoff for them and the slab. Atoms count as bonded within 1.22 times the sum of their covalent radii plus 0.1 Å, and hollows of different stacking aren't told apart.", "search": "The learned potential PET-MAD began 18 scans and 40 guesses with the bonds half made, and refined the lowest, which it also tried at 24 other places. Another learned potential climbed from 32 copies of the lowest tops. DFT tried 3 of the lowest paths, and a lower one may exist. Moves between sites and conformers are taken to be faster than the step. One calculator jumped between all these structures, which is the likely cause of any warning on its trajectory's energy.", "known_errors": ["Against 15 barriers of small molecules on Ru, Rh, Ir and NiAl, derived from measurements (three are those of functionals that match molecular beams, one of them RPBE), the mean absolute error was 0.41 eV (46% of the mean size) in rev-vdW-DF2, 0.50 (55%) in r²SCAN+rVV10, 0.35 (39%) in optB88-vdW and 0.16 (18%) in RPBE. On average rev-vdW-DF2 put the 7 from the gas 0.56 eV (77%) too low, the 5 splittings on the surface 0.29 eV (31%) too low and the 3 recombinations 0.28 eV (22%) too high. In rev-vdW-DF2, 29 differences between them of over 0.2 eV (0.87 on average) were 58% off, and 86% had the right sign. So rev-vdW-DF2 missed our pass mark (0.2 eV and 25%, with differences under 50% off and 85% right in sign). RPBE met it. Trends between faces are barely tested. No measured case had a halogen, a precursor or a large ligand, or was on Mo or a silicide.", "A random 162 steps were searched again on PET-MAD alone, about three times as hard and from another seed. In rev-vdW-DF2 its top was over 0.1 eV lower (about 14% of a typical barrier) in 24, and that much higher in 11. Only 10 of the lower ones were converged saddles that lead to the products, and those were at most 0.5 eV lower.", "As a test of the program alone, VASP made r²SCAN+rVV10 single points on the same structures for 1099 steps of smaller fragments without spin. Its barriers differed from our DFT code's by a mean 0.004 eV (0.6% of their mean size), and by at most 0.03."], "outcome": "The top is a saddle that was converged on DFT's forces, with a negative curvature along its mode. DFT relaxations from its two sides gave the structures before and after it. Those could stop at 0.05 eV/Å, so either may be a shelf and no true minimum.", "top_above_the_reactants_eV": {"rev-vdW-DF2": 0.53, "r²SCAN+rVV10": 0.66, "optB88-vdW": 0.52, "RPBE": 0.27, "range": "0.39 eV, 79% of their mean size (0.14 eV without RPBE)"}, "top_above_the_free_molecule_eV": {"rev-vdW-DF2": -1.0, "r²SCAN+rVV10": -1.11, "optB88-vdW": -1.0, "RPBE": 0.52, "range": "1.63 eV, 180% of their mean size (0.11 eV without RPBE)", "signs": "differ, but only by RPBE's"}, "reaction_energy_eV": {"rev-vdW-DF2": -0.41, "r²SCAN+rVV10": -0.5, "optB88-vdW": -0.43, "RPBE": -0.55, "range": "0.14 eV, 30% of their mean size (0.09 eV without RPBE)", "signs": "agree"}, "rates": {"about": "By transition-state theory, at kT/h over the highest in free energy of the top and the two sides, with no tunnelling, diffusion or count of equivalent paths. Where two fragments meet, a constant is per site, and is to be multiplied by both coverages. The adsorbate's atoms vibrate harmonically on a rigid slab, with imaginary modes and those under 50 cm⁻¹ raised to that, which understates the entropy of what is loosely bound.", "°C": [200, 300, 400], "forward": {"rev-vdW-DF2_zero_point_change_to_the_top_eV": -0.19, "rev-vdW-DF2_prefactor_over_the_top_at_300_°C_per_s": "5.2e+13", "log10_rate_constant_per_s": {"rev-vdW-DF2": [10.0, 10.7, 11.2], "r²SCAN+rVV10": [8.6, 9.6, 10.3], "optB88-vdW": [10.1, 10.8, 11.3], "RPBE": [12.8, 13.1, 13.1], "range": [4.2, 3.5, 2.8], "range_without_RPBE": [1.5, 1.2, 1.0]}}, "backward": {"rev-vdW-DF2_zero_point_change_to_the_top_eV": -0.05, "rev-vdW-DF2_prefactor_over_the_top_at_300_°C_per_s": "1.1e+13", "log10_rate_constant_per_s": {"rev-vdW-DF2": [3.4, 5.2, 6.4], "r²SCAN+rVV10": [1.1, 3.2, 4.7], "optB88-vdW": [3.4, 5.1, 6.3], "RPBE": [4.8, 6.3, 7.3], "range": [3.7, 3.1, 2.6], "range_without_RPBE": [2.3, 2.0, 1.7]}}, "from_the_gas": {"about": "Of an ideal gas that is trapped at every collision, and then either leaves or takes this step, on 15 sites a nm².", "collisions_per_site_and_s_at_10_Pa": [8700.0, 7900.0, 7300.0], "log10_chance_per_collision": {"rev-vdW-DF2": [0.0, 0.0, 0.0], "r²SCAN+rVV10": [0.0, 0.0, 0.0], "optB88-vdW": [0.0, 0.0, 0.0], "RPBE": [-9.9, -9.1, -8.6], "range": [9.9, 9.1, 8.6], "range_without_RPBE": [0.0, 0.0, 0.0]}}}, "in_rev-vdW-DF2": {"apart": {"HMe-amd*": "N to 2 Co; C to 1 Co; N to 1 Co", "Me-amd*": "N to 2 Co; N to 1 Co", "H*": "H to 3 Co"}, "along_the_path": {"before": {"eV_against_the_top_on_the_structures_mesh": -0.33, "parting_N11–H12_Å": 1.04, "bonded": "N to 1 Co (×2)"}, "top": {"eV_against_the_top_on_the_structures_mesh": 0.0, "parting_N11–H12_Å": 1.4, "bonded": "N to 1 Co (×2); H to 1 Co"}, "after": {"eV_against_the_top_on_the_structures_mesh": -0.94, "parting_N11–H12_Å": 2.9, "bonded": "N to 1 Co; N to 2 Co; H to 3 Co"}}, "at_the_top": {"bonds_to_the_slab_Å": {"N5–Co(s)": [1.97], "N11–Co(s)": [2.06], "H12–Co(s)": [1.73]}, "own_bonds_Å": {"C1–N5": 1.47, "N5–C6": 1.32, "C6–C7": 1.51, "C6–N11": 1.36, "N11–C13": 1.46}, "bader_charge_e": -0.31, "bader_charges_e": {"C1": 0.32, "N5": -1.11, "C6": 1.01, "C7": 0.02, "N11": -1.06, "C13": 0.32}, "work_function_eV": {"clean": 5.21, "with_it": 3.55}, "d_band_centre_of_the_bonded_atoms_when_clean_eV": -1.39, "moment_of_the_cell_μB": {"clean": 106.89, "with_it": 106.1}, "largest_move_of_a_slab_atom_Å": 0.14, "wavenumbers_cm-1": "1154i 52 72 94 111 123 172 199 216 233 243 310 357 430 514 552 592 765 808 947 1001 1024 1072 1089 1098 1110 1127 1179 1343 1357 1372 1404 1407 1422 1427 1429 1439 1461 1508 2879 2880 2930 2940 2943 2968 2974 3023 3063", "structure_Å": "C1 0.00 0.00 2.85; H2 -0.52 0.26 3.79; H3 1.05 -0.28 3.07; H4 0.03 0.92 2.24; N5 -0.70 -1.05 2.10; C6 -1.21 -2.06 2.78; C7 -0.96 -2.24 4.26; H8 -1.79 -1.83 4.86; H9 -0.86 -3.30 4.51; H10 -0.04 -1.73 4.57; N11 -1.98 -2.97 2.14; H12 -2.92 -2.37 1.29; C13 -2.62 -4.04 2.90; H14 -1.91 -4.86 3.11; H15 -3.44 -4.46 2.29; H16 -3.06 -3.69 3.85; Co(s) -0.70 -0.93 0.14; Co(s) -1.93 -3.13 0.09"}}, "notes": ["In RPBE the reactant lies above the free molecule at this structure, so that method's rates here mean little.", "No barrier was sought between the gas and its adsorbed state."], "run_times": ["a search for a fragment's poses with the learned potential PET-MAD (80 atoms): 1,343 s on 16 vCPUs (Intel Xeon).", "a search for a step's saddles with the learned potential PET-MAD (80 atoms): 1,076 s on 16 vCPUs (AMD EPYC).", "rev-vdW-DF2 search for a saddle and its ends in our DFT code, with the learned potential PET-MAD choosing the steps (80 atoms): 1,565 s on 16 vCPUs (Intel Xeon).", "rev-vdW-DF2 relaxation of a slab in our DFT code (64 atoms): 82 s on 16 vCPUs (Intel Xeon).", "rev-vdW-DF2 single point on a slab in our DFT code, with a search for lower electronic states, 3 runs (64 to 80 atoms): 125 to 431 s each on 16 vCPUs (AMD EPYC, Intel Xeon).", "r²SCAN+rVV10 single point on a slab in our DFT code, with a search for lower electronic states, 2 runs (64 to 80 atoms): 301 to 1,025 s each on 16 vCPUs (AMD EPYC, Intel Xeon).", "optB88-vdW single point on a slab in our DFT code, with a search for lower electronic states, 2 runs (64 to 80 atoms): 136 to 411 s each on 16 vCPUs (AMD EPYC, Intel Xeon).", "RPBE single point on a slab in our DFT code, with a search for lower electronic states, 2 runs (64 to 80 atoms): 103 to 141 s each on 16 vCPUs (AMD EPYC).", "searches for saddles and their ends with a learned potential, and not DFT (80 atoms): 20 s on one shared H100.", "rev-vdW-DF2 force constants of an adsorbate by finite differences in our DFT code, 3 runs (80 atoms): 839 to 3,210 s each on 16 vCPUs (AMD EPYC, Intel Xeon)."]}